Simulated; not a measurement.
{"property": "binding energies and charge levels of a defect pair", "host": "α-Al₂O₃", "formula": "Al2O3", "space_group": "R-3c", "defect": "F on a site of O next to N on a site of O", "symbol": "F_O–N_O", "method": "The defects' values and the gaps are calculated by DFT, and not measured. The main ones are the hybrid HSE06's, with PBE0's and r²SCAN's beside them where those were obtained. The program is the DFT code, a plane-wave PAW code, at 420 eV, with one mean-value k-point in each supercell. In every functional the cell is held at r²SCAN's lattice, and the host's sites and the distances between them are r²SCAN's. At each charge r²SCAN relaxed many starts in the small cell (sites, bonds made or broken, spins and random moves), and the best of those in the main cell. HSE06 then relaxed the best few at the charges that might be stable, with further starts where a carrier might settle on one atom. PBE0, whose gap is wider, relaxed HSE06's lowest states again. Charged cells have Kumagai and Oba's correction (Phys. Rev. B 89, 195205), by our own code, with the static permittivity. Band edges are the perfect crystal's in the same functional, a hybrid's from a coarse mesh plus r²SCAN's change to a fine one, and they aren't shifted to the measured gap. As a check of the size, r²SCAN's lowest structures were relaxed again in the large cell. There is no spin–orbit coupling, dispersion term or vibrational energy. Each run's spin is collinear and fixed. Open shells with no net spin were tried only on dangling bonds in a covalent crystal, or where some moments had turned over by themselves. Holes on separate anions were mostly tried only with parallel spins, so their net spin is undecided.", "known_error": "Against 60 measured levels of pairs, most of them in Si and none a deep one in an oxide, this method's HSE06 missed by 0.09 eV on average and by at most 0.42, so close levels or spins may be in the wrong order, and 14 of the 60 came out metastable or at or beyond a band's edge. Against 18 measured binding energies HSE06 missed by 0.21 eV on average and by at most 0.74, nearly always binding too strongly. Other functionals' values weren't checked against measurements. Levels in wide-gap oxides and nitrides are probably less sure, since they move with the share of exact exchange. The large cell moved about 95% of r²SCAN's levels and bindings by 0.09 eV or less, though it tends to move a layered host's further. Searching 61 defects again, with three times the random moves, found a lower state in HSE06 for 5 of them, by 0.2 to 0.5 eV, and at 7 of 183 stable charges.", "definitions": "The two parts are nearest neighbours of their kinds of site, and an interstitial lies beside its partner or on an atom beside it. A binding energy is the separate parts' energy less the pair's, so it's positive where they attract. At a fixed charge the parts share it in the cheapest way that their counted states allow, which may leave a hole (h⁺) or an electron (e⁻) to the crystal. At a given Fermi level each has its own stable charge, and electrons come and go at that level. A neutral defect is the lowest of its neutral state and its charged ones with their carriers given to the crystal, at the band's edge or self-trapped. Each charge has the lowest sites, shape and spin that were found for it, so a level may join states on unlike sites. Levels are thermodynamic. Stable charges, structures and unlabelled values are HSE06's. A level at or just beyond an edge is of a localised state, and may lie inside the real gap, above all where HSE06's is too narrow. Another functional's values are for the same charges, from its own valence band, and may lie outside its own gap. They're left out where no such state was obtained in it, or its lowest isn't counted. A state isn't counted if a carrier has over 30% of its weight spread on the far half of the atoms, so shallow, hydrogen-like levels are missing, and such a donor or acceptor shows as charged across the gap. Nor is one in which the host breaks down at an extreme charge, by joining its anions with more holes than the parts bring or by further atoms leaving their sites, though most that have a milder charge's shape do count, as do most pairs with v_O at +2. Such states weren't searched in full. A state's energy is its cell's less the perfect cell's, with its electrons exchanged at the valence band's top and no reservoir for its atoms. Its nearest atoms are in Å from its middle. An atom's moment is the spin in its share of the cell, which can be a neighbour's dangling bond's. A small v is a vacancy.", "notes_with_values_in_HSE06_unless_they_name_another_method": ["Some of these results are doubtful; see the notes after them."], "band_gap_eV": {"HSE06": 8.11, "PBE0": 8.86, "r2SCAN": 7.14}, "binding_energies": {"at_fixed_charge": [{"reaction": "F_O(+1) + N_O(+3) → F_O–N_O(+4)", "doubt": "Undecided, since in HSE06 it would move by +0.4 eV with the rearranged states that aren't counted.", "binding_eV": {"HSE06": -0.98, "PBE0": -0.98, "r2SCAN": -1.01, "r2SCAN_in_the_large_cell": -0.92}}, {"reaction": "F_O(+1) + N_O(+2) → F_O–N_O(+3)", "binding_eV": {"HSE06": -0.6, "PBE0": -0.6, "r2SCAN": -0.61, "r2SCAN_in_the_large_cell": -0.55}}, {"reaction": "F_O(+1) + N_O(+1) → F_O–N_O(+2)", "binding_eV": {"HSE06": -0.15, "PBE0": -0.15, "r2SCAN": -0.38, "r2SCAN_in_the_large_cell": -0.38}}, {"reaction": "F_O(+1) + N_O(0) → F_O–N_O(+1)", "binding_eV": {"HSE06": 0.15, "PBE0": 0.15, "r2SCAN": 0.16, "r2SCAN_in_the_large_cell": 0.16}}, {"reaction": "F_O(+1) + N_O(-1) → F_O–N_O(0)", "binding_eV": {"HSE06": 0.73, "PBE0": 0.73, "r2SCAN": 0.74, "r2SCAN_in_the_large_cell": 0.74}}, {"reaction": "F_O(-1) + N_O(-1) → F_O–N_O(-2)", "binding_eV": {"HSE06": -0.06, "PBE0": -0.06, "r2SCAN": -0.06, "r2SCAN_in_the_large_cell": -0.06}}], "by_fermi_level_in_HSE06": [{"fermi_level": "the valence band's top", "reaction": "F_O(+1) + N_O(+4) + e⁻ → F_O–N_O(+4)", "binding_eV": {"HSE06": -1.16}}, {"fermi_level": "mid-gap", "reaction": "F_O(+1) + N_O(-1) → F_O–N_O(0)", "binding_eV": {"HSE06": 0.73}}, {"fermi_level": "the conduction band's bottom", "reaction": "F_O(-1) + N_O(-1) → F_O–N_O(-2)", "binding_eV": {"HSE06": -0.06}}], "between_neutral_defects_in_HSE06": {"binding_eV": {"HSE06": 5.84}, "with_their_carriers_in_the_crystal": []}, "further_apart_in_r2SCAN": {"charge": 0, "about": "Some pairings beyond nearest neighbours, on the nearest pair's kinds of site, each relaxed once at its spin, with no search. A negative energy means that it's bound more strongly.", "pairings": [{"sites_apart_Å": 3.79, "energy_above_the_nearest_pair_eV": {"r2SCAN": 0.26}}, {"sites_apart_Å": 3.79, "energy_above_the_nearest_pair_eV": {"r2SCAN": 0.28}}, {"sites_apart_Å": 3.96, "energy_above_the_nearest_pair_eV": {"r2SCAN": 0.41}}, {"sites_apart_Å": 4.34, "energy_above_the_nearest_pair_eV": {"r2SCAN": 0.37}}]}}, "stable_charges_in_HSE06": [4, 3, 2, 1, 0, -2], "charge_transition_levels": [{"transition": "(+4/+3)", "above_valence_band_eV": {"HSE06": 0.59, "PBE0": 0.97, "r2SCAN": -0.47, "r2SCAN_in_the_large_cell": -0.44}, "below_conduction_band_in_HSE06_eV": 7.52}, {"transition": "(+3/+2)", "above_valence_band_eV": {"HSE06": 0.66, "PBE0": 1.05, "r2SCAN": -0.13, "r2SCAN_in_the_large_cell": -0.07}, "below_conduction_band_in_HSE06_eV": 7.45}, {"transition": "(+2/+1)", "above_valence_band_eV": {"HSE06": 0.96, "PBE0": 1.34, "r2SCAN": -0.01, "r2SCAN_in_the_large_cell": 0.0}, "below_conduction_band_in_HSE06_eV": 7.15}, {"transition": "(+1/0)", "above_valence_band_eV": {"HSE06": 2.36, "PBE0": 2.75, "r2SCAN": 1.65, "r2SCAN_in_the_large_cell": 1.65}, "below_conduction_band_in_HSE06_eV": 5.75}, {"transition": "(0/-2)", "above_valence_band_eV": {"HSE06": 7.92, "PBE0": 8.3, "r2SCAN": 7.18, "r2SCAN_in_the_large_cell": 7.19}, "below_conduction_band_in_HSE06_eV": 0.19}], "levels_of_metastable_charges_between": [{"transition": "(-1/-2)", "above_valence_band_eV": {"HSE06": 7.24, "r2SCAN": 6.54}, "below_conduction_band_in_HSE06_eV": 0.87}], "parts_alone": {"F_O": {"stable_charges_in_HSE06": [1, -1], "charge_transition_levels": [{"transition": "(+1/-1)", "above_valence_band_eV": {"HSE06": 7.52, "PBE0": 7.9, "r2SCAN": 6.78, "r2SCAN_in_the_large_cell": 6.79}, "below_conduction_band_in_HSE06_eV": 0.59}], "levels_of_metastable_charges_between": [{"transition": "(+1/0)", "above_valence_band_eV": {"HSE06": 8.04, "PBE0": 8.44, "r2SCAN": 7.26, "r2SCAN_in_the_large_cell": 7.25}, "below_conduction_band_in_HSE06_eV": 0.06}, {"transition": "(0/-1)", "above_valence_band_eV": {"HSE06": 7.0, "PBE0": 7.37, "r2SCAN": 6.31, "r2SCAN_in_the_large_cell": 6.32}, "below_conduction_band_in_HSE06_eV": 1.11}]}, "N_O": {"stable_charges_in_HSE06": [4, 3, 2, 1, 0, -1], "charge_transition_levels": [{"transition": "(+4/+3)", "above_valence_band_eV": {"HSE06": 0.18, "PBE0": 0.57, "r2SCAN": -0.63, "r2SCAN_in_the_large_cell": -0.61}, "below_conduction_band_in_HSE06_eV": 7.92}, {"transition": "(+3/+2)", "above_valence_band_eV": {"HSE06": 0.97, "PBE0": 1.35, "r2SCAN": -0.07, "r2SCAN_in_the_large_cell": -0.07}, "below_conduction_band_in_HSE06_eV": 7.14}, {"transition": "(+2/+1)", "above_valence_band_eV": {"HSE06": 1.11, "PBE0": 1.5, "r2SCAN": 0.1, "r2SCAN_in_the_large_cell": 0.1}, "below_conduction_band_in_HSE06_eV": 7.0}, {"transition": "(+1/0)", "above_valence_band_eV": {"HSE06": 1.27, "PBE0": 1.65, "r2SCAN": 0.53, "r2SCAN_in_the_large_cell": 0.54}, "below_conduction_band_in_HSE06_eV": 6.84}, {"transition": "(0/-1)", "above_valence_band_eV": {"HSE06": 2.94, "PBE0": 3.32, "r2SCAN": 2.23, "r2SCAN_in_the_large_cell": 2.23}, "below_conduction_band_in_HSE06_eV": 5.17}]}}, "states": [{"method": "HSE06", "charge": 6, "stable_for_fermi_levels_eV": null, "net_spin_μB": 0, "structure": "One F lies on a 4-fold site of O, with 4 Al at 1.93 to 2.27 Å and 1 O at 2.46 Å. One N lies between the sites, with 3 O at 1.37 to 1.41 Å and 1 Al at 2.25 Å. A 4-fold site of O is empty, 2.70 Å from the F and 2.51 Å from the N. Those two atoms are 4.70 Å apart. Of the host's other atoms, these have drawn apart: O–Al from 1.97 to 2.66 Å, Al–O from 1.97 to 2.78 Å and Al–O from 1.86 to 2.89 Å.", "energy_eV": {"HSE06": -59.044}, "of_which_Kumagai_Oba_correction_eV": 5.965}, {"method": "HSE06", "charge": 5, "stable_for_fermi_levels_eV": null, "net_spin_μB": 1, "structure": "One F lies on a 4-fold site of O, with 4 Al at 1.87 to 2.34 Å. One N lies between the sites, with 2 O at 1.34 to 1.36 Å and 1 Al at 2.25 Å. A 4-fold site of O is empty, 2.53 Å from the F and 1.34 Å from the N. Those two atoms are 3.84 Å apart. Of the host's other atoms, these have drawn apart: O–Al from 1.97 to 2.78 Å. Its largest moments, in μB, are 0.60 on N, 0.13 on O and 0.12 on O.", "energy_eV": {"HSE06": -59.785}, "of_which_Kumagai_Oba_correction_eV": 4.024}, {"method": "HSE06", "charge": 4, "stable_for_fermi_levels_eV": [0.0, 0.59], "net_spin_μB": 0, "structure": "One F lies on a 4-fold site of O, with 4 Al at 1.91 to 2.49 Å. One N lies between the sites, with 2 O at 1.45 to 1.47 Å and 2 Al at 2.06 to 2.08 Å. A 4-fold site of O is empty, 2.65 Å from the F and 1.07 Å from the N. Those two atoms are 3.08 Å apart. Of the host's other atoms, these have drawn apart: Al–O from 1.97 to 2.86 Å.", "energy_eV": {"HSE06": -59.889}, "of_which_Kumagai_Oba_correction_eV": 2.651, "nearest_atoms": ["F -1.68 -0.79 0.32", "N 1.10 0.20 -0.58", "O 0.11 -0.48 -1.41", "O 2.11 0.49 -1.61", "Al -0.85 -2.28 -0.56", "Al -3.40 -0.81 1.18", "Al 1.63 -0.90 1.10", "Al 1.60 2.19 -0.64", "Al -0.97 0.97 -1.28", "Al -0.99 0.68 1.84", "O -1.44 1.71 0.29", "O 0.02 -0.73 2.28", "O 3.28 -0.72 0.32", "Al 1.58 -0.86 -2.88", "O 0.11 2.13 -1.99", "O -2.55 -2.02 2.42"], "next_state_found": {"method": "HSE06", "higher_by_eV": {"HSE06": 0.03}, "net_spin_μB": 0, "structure": "One F lies on a 4-fold site of O, with 4 Al at 1.89 to 2.17 Å. One N lies between the sites, with 2 O at 1.45 to 1.47 Å and 2 Al at 2.07 to 2.09 Å. A 4-fold site of O is empty, 3.04 Å from the F and 1.12 Å from the N. Those two atoms are 2.49 Å apart. Of the host's other atoms, these have drawn apart: O–Al from 1.97 to 2.81 Å."}}, {"method": "HSE06", "charge": 3, "stable_for_fermi_levels_eV": [0.59, 0.66], "net_spin_μB": 1, "structure": "One F lies on a 4-fold site of O, with 4 Al at 1.91 to 2.23 Å. One N lies 0.66 Å from a 4-fold site of O, with 1 O at 1.43 Å and 3 Al at 1.96 to 2.09 Å. Those two atoms are 2.63 Å apart. Of the host's other atoms, these have drawn apart: O–Al from 1.97 to 2.89 Å. Its largest moments, in μB, are 0.72 on N.", "energy_eV": {"HSE06": -59.302}, "of_which_Kumagai_Oba_correction_eV": 1.511, "nearest_atoms": ["F 1.19 -0.50 0.25", "N -1.19 0.50 -0.25", "O -1.73 -0.21 -1.37", "Al 1.99 -1.95 -0.69", "Al -0.50 -0.61 1.20", "Al -0.39 2.38 -0.73", "Al -2.98 1.14 -1.12", "Al 1.96 0.98 1.61", "Al 2.03 0.99 -1.18", "O 0.37 1.06 -1.96", "O -3.54 -0.29 0.27", "O 3.34 0.90 0.21", "O -1.19 -2.02 0.28", "O 0.26 0.77 2.30"], "next_state_found": {"method": "HSE06", "higher_by_eV": {"HSE06": 0.03}, "net_spin_μB": 1, "structure": "One F lies on a 4-fold site of O, with 3 Al at 1.89 to 2.15 Å and 1 O at 2.43 Å. One N lies 0.57 Å from a 4-fold site of O, with 1 O at 1.42 Å and 3 Al at 1.96 to 2.12 Å. Those two atoms are 2.67 Å apart. Of the host's other atoms, these have drawn apart: Al–O from 1.97 to 2.96 Å. Its largest moments, in μB, are 0.72 on N and 0.11 on O."}}, {"method": "HSE06", "charge": 2, "stable_for_fermi_levels_eV": [0.66, 0.96], "net_spin_μB": 0, "structure": "One F lies on a 4-fold site of O, with 3 Al at 1.87 to 2.08 Å. One N lies 0.37 Å from a 4-fold site of O, with 1 O at 1.60 Å and 4 Al at 1.94 to 2.21 Å. Those two atoms are 2.58 Å apart. Of the host's other atoms, these have drawn apart: Al–O from 1.97 to 2.90 Å.", "energy_eV": {"HSE06": -58.641}, "of_which_Kumagai_Oba_correction_eV": 0.663, "nearest_atoms": ["F -1.14 -0.58 0.18", "N 1.14 0.58 -0.18", "O 0.70 -0.30 -1.45", "Al -2.81 -0.58 1.03", "Al -0.22 -2.01 -0.74", "Al 2.15 -0.63 0.95", "Al -0.34 1.18 -1.32", "Al 2.18 2.20 -0.83", "Al -0.30 0.81 1.48", "O -1.94 0.68 2.24", "O -1.96 -1.82 2.27"], "next_state_found": {"method": "HSE06", "higher_by_eV": {"HSE06": 0.04}, "net_spin_μB": 0, "structure": "One F lies on a 4-fold site of O, with 4 Al at 1.88 to 2.24 Å. One N lies 0.38 Å from a 4-fold site of O, with 1 O at 1.60 Å and 3 Al at 1.94 to 1.96 Å. Those two atoms are 2.58 Å apart. Of the host's other atoms, these have drawn apart: O–Al from 1.97 to 2.90 Å."}}, {"method": "HSE06", "charge": 1, "stable_for_fermi_levels_eV": [0.96, 2.36], "net_spin_μB": 1, "structure": "One F lies on a 4-fold site of O, with 4 Al at 1.89 to 2.25 Å. One N lies on a 4-fold site of O, with 4 Al at 1.88 to 2.10 Å. Those two atoms are 2.66 Å apart. Its largest moments, in μB, are 0.81 on N.", "energy_eV": {"HSE06": -57.682}, "of_which_Kumagai_Oba_correction_eV": 0.169, "nearest_atoms": ["F -0.78 0.04 1.08", "N 0.78 -0.04 -1.08", "Al 0.10 1.55 -0.34", "Al -2.45 0.01 1.95", "Al 2.45 0.05 -2.02", "Al 0.05 -1.45 0.09", "Al 0.08 -1.40 -2.51", "Al 0.08 1.49 2.44", "O -1.42 -1.37 -1.13", "O -1.60 1.29 3.18", "O -0.68 2.62 1.04"], "next_state_found": {"method": "HSE06", "higher_by_eV": {"HSE06": 0.08}, "net_spin_μB": 1, "structure": "One F lies on a 4-fold site of O, with 4 Al at 1.91 to 2.28 Å. One N lies on a 4-fold site of O, with 4 Al at 1.91 to 2.05 Å. Those two atoms are 2.65 Å apart. Its largest moments, in μB, are 0.80 on N."}}, {"method": "HSE06", "charge": 0, "stable_for_fermi_levels_eV": [2.36, 7.92], "net_spin_μB": 0, "structure": "One F lies on a 4-fold site of O, with 4 Al at 1.87 to 2.26 Å. One N lies on a 4-fold site of O, with 4 Al at 1.83 to 1.88 Å. Those two atoms are 2.64 Å apart.", "energy_eV": {"HSE06": -55.324}, "of_which_Kumagai_Oba_correction_eV": 0, "nearest_atoms": ["F 1.16 -0.62 0.00", "N -1.16 0.62 0.00", "Al -0.50 2.12 0.80", "Al -2.84 0.79 -0.78", "Al -0.62 -0.55 -1.37", "Al 1.94 -2.04 0.93", "Al -0.62 -0.54 1.38", "Al 1.94 0.87 -0.92", "O -1.21 -1.89 0.03"], "next_state_found": {"method": "HSE06", "higher_by_eV": {"HSE06": 0.07}, "net_spin_μB": 0, "structure": "One F lies on a 4-fold site of O, with 4 Al at 1.87 to 2.27 Å. One N lies on a 4-fold site of O, with 4 Al at 1.81 to 1.92 Å. Those two atoms are 2.70 Å apart."}}, {"method": "HSE06", "charge": -1, "stable_for_fermi_levels_eV": null, "net_spin_μB": 1, "structure": "One F lies 0.47 Å from a 4-fold site of O, with 3 Al at 1.74 to 2.10 Å. One N lies on a 4-fold site of O, with 4 Al at 1.83 to 1.89 Å. Those two atoms are 2.63 Å apart. Its largest moments, in μB, are 0.43 on Al and 0.16 on F.", "energy_eV": {"HSE06": -46.73}, "of_which_Kumagai_Oba_correction_eV": 0.17}, {"method": "HSE06", "charge": -2, "stable_for_fermi_levels_eV": [7.92, 8.11], "net_spin_μB": 0, "structure": "One N lies on a 4-fold site of O, with 4 Al at 1.84 to 1.91 Å. One F lies between the sites, with 2 Al at 1.75 to 1.87 Å and 2 O at 2.25 to 2.26 Å. A 4-fold site of O is empty, 2.68 Å from the N and 1.15 Å from the F. Those two atoms are 2.92 Å apart. Of the host's other atoms, these have drawn together: Al–Al from 3.50 to 2.83 Å. Of the host's other atoms, these have drawn apart: O–Al from 1.97 to 2.58 Å and Al–O from 1.97 to 2.67 Å.", "energy_eV": {"HSE06": -39.491}, "of_which_Kumagai_Oba_correction_eV": 0.622, "nearest_atoms": ["N 0.85 -0.14 -1.62", "F -0.07 0.42 1.10", "Al -0.13 -1.43 0.85", "Al 0.29 1.22 -0.41", "Al 2.51 -0.25 -0.84", "Al 0.15 -1.62 -2.46", "Al -2.16 -0.33 -0.78", "Al 0.15 1.04 -2.96", "Al -2.30 -0.33 1.80", "O 1.03 -0.37 2.89", "O 1.99 1.08 0.46", "O -1.56 1.21 2.72", "O -0.57 2.68 0.48", "Al 0.15 1.07 3.51", "O -1.34 1.14 -1.62", "O -2.96 0.98 0.54", "O -1.31 -1.63 2.66"], "next_state_found": {"method": "HSE06", "higher_by_eV": {"HSE06": 0.05}, "net_spin_μB": 0, "structure": "One N lies on a 4-fold site of O, with 4 Al at 1.84 to 1.91 Å. One F lies between the sites, with 2 Al at 1.75 to 1.93 Å and 1 O at 2.27 Å. A 4-fold site of O is empty, 2.77 Å from the N and 1.17 Å from the F. Those two atoms are 2.73 Å apart. Of the host's other atoms, these have drawn together: Al–Al from 3.50 to 2.87 Å. Of the host's other atoms, these have drawn apart: O–Al from 1.97 to 2.59 Å and Al–O from 1.97 to 2.63 Å."}}, {"method": "HSE06", "charge": -3, "stable_for_fermi_levels_eV": null, "net_spin_μB": 1, "structure": "One F lies between the sites, with 2 Al at 1.74 to 1.86 Å and 1 O at 2.23 Å. One N lies on a 4-fold site of O, with 4 Al at 1.83 to 1.91 Å. A 4-fold site of O is empty, 1.12 Å from the F and 2.58 Å from the N. Those two atoms are 2.97 Å apart. Of the host's other atoms, these have drawn together: Al–Al from 3.85 to 2.76 Å and Al–Al from 3.50 to 2.65 Å. Of the host's other atoms, these have drawn apart: Al–O from 1.97 to 2.97 Å, Al–O from 1.97 to 2.62 Å and Al–O from 1.97 to 2.87 Å. Its largest moments, in μB, are 0.28 on Al and 0.14 on Al.", "energy_eV": {"HSE06": -30.845}, "of_which_Kumagai_Oba_correction_eV": 1.393}, {"method": "HSE06", "charge": -4, "stable_for_fermi_levels_eV": null, "net_spin_μB": 0, "structure": "One F lies between the sites, with 2 Al at 1.73 to 1.87 Å and 1 O at 2.21 Å. One N lies on a 4-fold site of O, with 4 Al at 1.84 to 1.94 Å. A 4-fold site of O is empty, 1.21 Å from the F and 2.56 Å from the N. Those two atoms are 3.00 Å apart. Of the host's other atoms, these have drawn together: Al–Al from 3.85 to 2.44 Å and Al–Al from 3.50 to 2.61 Å. Of the host's other atoms, these have drawn apart: Al–O from 1.97 to 2.59 Å, Al–O from 1.97 to 2.65 Å, Al–O from 1.97 to 3.00 Å, Al–O from 1.97 to 2.66 Å and Al–O from 1.97 to 2.83 Å.", "energy_eV": {"HSE06": -22.596}, "of_which_Kumagai_Oba_correction_eV": 2.484}], "search": {"charges_tried": [-4, -3, -2, -1, 0, 1, 2, 3, 4, 5, 6], "r2SCAN_relaxations_in_the_small_cell": 649, "r2SCAN_relaxations_in_the_main_cell": 106, "HSE06_relaxations": 59}, "host_crystal": {"lattice": "relaxed in r²SCAN", "primitive_cell_Å": ["-4.7587 0.0000 0.0000", "2.3794 -4.1212 0.0000", "-2.3794 1.3737 4.3315"], "atoms_Å": ["Al -4.7587 0.0000 1.9243", "Al 0.0000 -2.7474 2.4072", "Al -2.3794 -1.3737 0.2415", "Al -2.3794 -1.3737 4.0901", "O -3.3008 0.0000 3.2487", "O -1.4579 -2.7474 1.0829", "O -3.1083 -2.8586 3.2487", "O -1.6504 0.1112 1.0829", "O -0.7289 -1.2626 3.2487", "O -4.0298 -1.4849 1.0829"], "static_permittivity_in_r2SCAN_xx_yy_zz": [9.3, 9.3, 11.3], "supercells": {"small": {"atoms": 80, "nearest_image_Å": 9.5}, "main": {"atoms": 190, "nearest_image_Å": 12.7, "matrix": [[-2, -3, -1], [0, 2, -1], [3, 0, -1]], "k_point": [0.23, -0.23, -0.25]}, "large": {"atoms": 380, "nearest_image_Å": 16.1}}}, "notes_on_the_results": {"notes_with_values_in_HSE06_unless_they_name_another_method": ["F_O–N_O(+4) has a charge correction of 2.7 eV, so its energy is less sure.", "F_O–N_O(+4) has a state in which atoms of the host have joined or left their sites, which isn't counted, whether the host or a guest holds the further holes. It would lie under the less positive charges for a Fermi level below 0.83 eV. The state that is given lies 0.41 eV above it.", "F_O–N_O(+6) has a state in which atoms of the host have joined or left their sites, which isn't counted, whether the host or a guest holds the further holes. It would lie under the less positive charges for a Fermi level below 0.20 eV.", "N_O(+4) has a charge correction of 2.7 eV, so its energy is less sure.", "N_O(+1) has another spin within 0.1 eV, so its spin is undecided.", "N_O(+5) has a state in which atoms of the host have joined or left their sites, which isn't counted, whether the host or a guest holds the further holes. It would lie under the less positive charges for a Fermi level below 0.24 eV."]}, "run_times": ["search of many r²SCAN relaxations, four at a time, in the small cell, 14 runs (80 atoms): 432 to 1,056 s each on 16 vCPUs (AMD EPYC, Intel Xeon).", "r²SCAN relaxation, in the main cell, 111 runs: 32 to 191 s each on 8 vCPUs (AMD EPYC, Intel Xeon).", "HSE06 band edges, in the primitive cell (10 atoms): 9 s on 32 vCPUs (AMD EPYC).", "r²SCAN band edges, in the primitive cell, 2 runs (10 atoms): 8 to 29 s each on 32 vCPUs (AMD EPYC).", "HSE06 relaxation, in the main cell, 60 runs: 5 to 19 s each on one H100.", "r²SCAN relaxation, in the large cell: 32 s on 32 vCPUs (AMD EPYC).", "r²SCAN relaxation, in the large cell, 7 runs: 5 to 11 s each on one H100.", "PBE0 relaxation, in the main cell, 8 runs: 5 to 8 s each on one H100.", "PBE0 band edges, in the primitive cell (10 atoms): 10 s on 32 vCPUs (AMD EPYC)."]}